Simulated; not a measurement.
{"formula": "Na3Sc2AlO6", "space_group": "C2/m", "property": "electric field gradients and quadrupole couplings", "method": {"name": "r²SCAN", "program": "dft", "known_error": "In our tests on 74 crystals, 83 quadrupole couplings of various elements lay typically 10% from the measured ones, and within 25% four times in five, though small ones can be far off."}, "notes": ["The gradients are for atoms at rest. Vzz is the tensor's principal value of largest size. A coupling is the size of eQVzz/h, for the isotope's tabulated quadrupole moment Q (Stone, IAEA, INDC(NDS)-0833, 2021). A site's number counts its element's sites in the structure's order.", "The remaining notes are on the crystal's structure and ground state.", "The gap in r²SCAN is typically 20 to 30% too narrow, by our tests."], "values": {"sites": {"Na1": {"Vzz_1e21_V_per_m2": -1.52, "asymmetry": 0.43, "isotope": "23Na", "quadrupole_coupling_size_MHz": 3.81, "highest_NQR_line_MHz": 1.96}, "Na2": {"Vzz_1e21_V_per_m2": -1.31, "asymmetry": 0.04, "isotope": "23Na", "quadrupole_coupling_size_MHz": 3.29, "highest_NQR_line_MHz": 1.65}, "Sc": {"Vzz_1e21_V_per_m2": 3.34, "asymmetry": 0.04, "isotope": "45Sc", "quadrupole_coupling_size_MHz": 17.7, "highest_NQR_line_MHz": 3.8}, "Al": {"Vzz_1e21_V_per_m2": 0.4, "asymmetry": 0.6, "Vzz_axis": "at 69° to its shortest bond (to O)", "isotope": "27Al", "quadrupole_coupling_size_MHz": 1.41, "highest_NQR_line_MHz": 0.399}, "O1": {"Vzz_1e21_V_per_m2": 2.26, "asymmetry": 0.04, "isotope": "17O", "quadrupole_coupling_size_MHz": 1.4, "highest_NQR_line_MHz": 0.42}, "O2": {"Vzz_1e21_V_per_m2": 2.22, "asymmetry": 0.05, "isotope": "17O", "quadrupole_coupling_size_MHz": 1.37, "highest_NQR_line_MHz": 0.411}}}, "structure": {"cell": {"a": 5.308, "b": 9.201, "c": 5.652, "beta": 108.25}, "sites": [["Na", "2a", 0, 0, 0], ["Na", "4g", 0, 0.3359, 0], ["Sc", "4h", 0, 0.1667, 0.5], ["Al", "2d", 0, 0.5, 0.5], ["O", "4i", 0.2535, 0, 0.6969], ["O", "8j", 0.2229, 0.3434, 0.6997]], "relaxed_in": "r²SCAN", "starting_structure": "a calculated one from the Alexandria database"}, "ground_state": {"method": "r²SCAN", "program": "dft", "energy_above_hull_meV_per_atom": 50, "magnetic_order": "none"}, "notes_on_the_results": {"notes": ["By Löwdin's projections, Al's p orbital along the axis of Vzz holds 0.46 electrons, and the two across it 0.46 each on average. These counts move charge from anions to cations, so they compare only between sites with like neighbours, and to about 0.03 electron. In our tests an imbalance of under 0.2 electron followed the gradient poorly."]}, "run_times": {"this_property": ["r²SCAN single point with electric field gradients (12 atoms, 288 k-points): 7 s on 4 vCPUs (AMD EPYC).", "r²SCAN single point (12 atoms, 288 k-points): 10 s on 4 vCPUs (AMD EPYC).", "Together these used 68 vCPU-seconds."]}}